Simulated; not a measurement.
{"material": "AlN with Mg on 8.33% of the cation sites and Zr on 8.33% of the cation sites, as a (0001) film at -1% biaxial strain", "series": ["AlN with 4 Mg on cation sites and 4 X on cation sites, in a cell of 48 formula units, as a film at -1% strain: the element X changes", "AlN with 4 Mg on cation sites and 4 Zr on cation sites, in a cell of 48 formula units, as a film: the strain changes", "AlN with 4 X on cation sites and 4 Zr on cation sites, in a cell of 48 formula units, as a film at -1% strain: the element X changes", "AlN with n Mg on cation sites and n Zr on cation sites, in a cell of 48 formula units, as a film at -1% strain: the number n changes"], "method": "Plane-wave PAW DFT in our DFT code, with static nuclei, in a neutral periodic cell of 48 formula units, Al40Mg4Zr4N48. Structures were searched with the learned potential PET-MAD, which also proposed the steps, and relaxed on r²SCAN+rVV10's forces at the k-point (¼, ¼, ¼). Values in r²SCAN, PBEsol and LDA are each relaxed again in that functional, on its own lattice, and HSE06's are single points on the r²SCAN+rVV10 structures. Energies, gaps and charges are taken on four k-points that include Γ, after a search for lower electronic states, which also tries spin in the main method, and in the others if the gap is narrow. A gap is between the last filled and the first empty level there, a defect's included. The smooth cutoff is centred at 570 eV, or 510 eV in HSE06. The film is a bulk cell with no surfaces, whose plane is held at this strain from the same composition's stress-free wurtzite phase (positive is tensile). Its height is free. The cations are in one fixed quasi-random arrangement. Coordinations are Hoppe's effective ones, with their weighted bond lengths. The dopants' and vacancies' sites aren't searched again in the reversed state, so it can differ in energy. Uniform reversal is a climbing elastic band on which the columns of atoms along c are held in step. The atoms are otherwise free. A barrier is its top over the starting state. That top wasn't tested for a second unstable direction, so a lower way may lie beside it. The polarisation is half the charge that a reversal moves along c, by Berry phases. Those phases, and the images' and the reversed state's energies, are at (¼, ¼, ¼). The steepest slope is the field along c at which the band's own path would run downhill throughout. Nothing is relaxed in a field, so it only estimates the intrinsic coercive field. Real films switch by nuclei and moving walls, at lower fields. The free path holds no atoms, and its barrier depends on the cell's size. It was searched with PET-MAD, on which its way between the saddles rests. The other methods have only the saddle that is highest in the main one.", "known_errors": ["The checks against measurements give mean differences, for r²SCAN+rVV10 unless another method is named. Our marks were set beforehand. A value's is in brackets, and changes between compositions or stresses have to be within 50% of their size, with 80% going the right way.", "The polarisation, against the remanent one of AlScN, AlBN, AlYN, AlGdN, GaScN and ZnMgO films: 7% off on 15 values (mark 10%); the changes are 37% off; 6 of 6 go the right way. This met our marks.", "The steepest slope of a uniform reversal's energy against its polarisation, in stress-free cells, against alloy films' coercive fields: 4.0 times as large on 9 values (mark 50%). This missed our marks. In clamped AlScN it's 6 times. Films switch by nuclei and moving walls.", "That slope's relative changes, against those of coercive fields: the changes are 39% off; 12 of 14 go the right way. This met our marks.", "Barriers have no measured values. Other dopants weren't checked, nor the effects of vacancies.", "VASP's r²SCAN+rVV10 differs by 1% on 6 barriers (of 228 meV per formula unit on average).", "In undoped crystals, on 24 barriers (of 409 meV per formula unit on average), the differences from the RPA are 3% for r²SCAN+rVV10, 4% for r²SCAN, 8% for PBEsol, 4% for LDA and 2% for HSE06.", "The free path is searched twice, the second time harder, and the lower sound one is kept. ", "Our DFT code warns that the Berry phases' mesh is coarse, but 2×2×4 k-points changed 7 polarisations by 0.2% at most.", "Another quasi-random arrangement of the dopants changed 12 uniform barriers by 4% on average, and 19 meV per formula unit at most."], "starting_state": {"r²SCAN+rVV10": {"a_A": 3.142, "c_A": 5.041, "c_over_a": 1.604, "mean_u": 0.3829, "least_and_most_buckling_of_a_column_A": [0.36, 0.66], "volume_per_cation_site_A3": 21.56, "by_element": {"Al": {"coordination": 4.0, "bond_A": 1.888, "bader_charge_e": 2.5}, "Mg": {"coordination": 4.0, "bond_A": 2.043, "bader_charge_e": 1.69}, "Zr": {"coordination": 4.0, "bond_A": 2.048, "bader_charge_e": 2.29}, "N": {"coordination": 3.9, "bond_A": 1.906, "bader_charge_e": -2.41}}, "mean_stress_in_the_plane_GPa": -4.3}, "gap_eV": {"r²SCAN+rVV10": 2.97, "HSE06": 3.76}}, "uniform_reversal": {"by the layered hexagonal structure": {"motion": "Each buckled layer flattens, and buckles the other way.", "barrier_meV_per_formula_unit": {"r²SCAN+rVV10": 396.0, "r²SCAN": 399.5, "PBEsol": 359.0, "LDA": 365.4, "HSE06": 389.2}, "polarisation_uC_per_cm2": {"r²SCAN+rVV10": 129.2, "r²SCAN": 129.1, "PBEsol": 128.2, "LDA": 130.0}, "steepest_slope_as_a_field_there_and_back_MV_per_cm": {"r²SCAN+rVV10": [33.4, 32.7], "r²SCAN": [33.4, 32.9], "PBEsol": [30.5, 29.9], "LDA": [31.9, 31.2]}, "reversed_state's_energy_meV_per_formula_unit": {"r²SCAN+rVV10": 4.6, "r²SCAN": 4.7, "PBEsol": 4.8, "LDA": 4.6}, "r²SCAN+rVV10": {"anions'_mean_travel_against_the_cations_A": 1.177, "effective_charge_of_an_anion_over_that_travel_e": -2.96, "images": {"charge_switched_uC_per_cm2": [0.0, 7.8, 20.4, 40.1, 66.8, 97.2, 129.0, 160.0, 190.1, 217.0, 237.1, 250.2, 258.5], "energy_meV_per_formula_unit": [0.0, 19.3, 73.2, 160.9, 270.5, 361.3, 396.0, 363.1, 274.7, 165.3, 77.2, 23.3, 4.6], "largest_force_left_eV_per_A": 0.03}}, "top": {"r²SCAN+rVV10": {"a_A": 3.142, "c_A": 4.553, "c_over_a": 1.449, "mean_u": 0.4994, "least_and_most_buckling_of_a_column_A": [-0.01, 0.02], "volume_per_cation_site_A3": 19.47, "by_element": {"Al": {"coordination": 3.4, "bond_A": 1.813, "bader_charge_e": 2.52}, "Mg": {"coordination": 3.9, "bond_A": 1.965, "bader_charge_e": 1.7}, "Zr": {"coordination": 4.0, "bond_A": 2.007, "bader_charge_e": 2.29}, "N": {"coordination": 3.4, "bond_A": 1.833, "bader_charge_e": -2.43}}, "mean_stress_in_the_plane_GPa": -35.3}, "gap_eV": {"r²SCAN+rVV10": 2.02, "HSE06": 2.75}}}}, "lowest_free_path_found": {"search": "PET-MAD relaxed 10 paths, towards 1 reversed state. The one that was kept, by its r²SCAN+rVV10 top, began as the route by the layered hexagonal structure, taken by single columns. It has 21 high summits in PET-MAD, of which r²SCAN+rVV10 refined 1.", "barrier_meV_per_formula_unit": {"r²SCAN+rVV10": 83.7, "r²SCAN": 79.9, "PBEsol": 81.6, "LDA": 85.2, "HSE06": 80.0}, "r²SCAN+rVV10": {"barrier_eV_per_cell": 4.02, "barrier_over_the_lowest_uniform_one": 0.21, "columns_at_the_top": {"under a fifth of the way": 15, "on their way": 1, "over four fifths of the way": 8}}, "top": {"r²SCAN+rVV10": {"a_A": 3.142, "c_A": 5.124, "c_over_a": 1.631, "mean_u": 0.465, "least_and_most_buckling_of_a_column_A": [-0.68, 0.71], "volume_per_cation_site_A3": 21.91, "by_element": {"Al": {"coordination": 3.9, "bond_A": 1.879, "bader_charge_e": 2.5}, "Mg": {"coordination": 3.9, "bond_A": 2.043, "bader_charge_e": 1.69}, "Zr": {"coordination": 4.0, "bond_A": 2.041, "bader_charge_e": 2.29}, "N": {"coordination": 3.8, "bond_A": 1.897, "bader_charge_e": -2.41}}, "mean_stress_in_the_plane_GPa": -5.5}, "gap_eV": {"r²SCAN+rVV10": 2.99, "HSE06": 3.79}}}, "changes": {"from": "AlN with Mg on 8.33% of the cation sites and Zr on 8.33% of the cation sites, as a (0001) film at 0% biaxial strain", "the barrier to uniform reversal by the layered hexagonal structure, in meV per formula unit": {"r²SCAN+rVV10": 72.3, "r²SCAN": 70.6, "PBEsol": 71.0, "LDA": 74.0, "HSE06": 71.0, "methods_agree_on_the_sign": "yes"}, "the barrier on the lowest free path found, in meV per formula unit": {"r²SCAN+rVV10": 1.4, "r²SCAN": 0.8, "PBEsol": 0.9, "LDA": 1.7, "HSE06": 0.0, "methods_agree_on_the_sign": "too close to tell"}, "the polarisation that reverses by the layered hexagonal structure, in μC/cm²": {"r²SCAN+rVV10": 5.5, "r²SCAN": 5.4, "PBEsol": 5.7, "LDA": 6.0, "methods_agree_on_the_sign": "yes"}}, "r²SCAN+rVV10_structure_at_the_top_by_the_layered_hexagonal_structure": {"cell_A": [[9.427, 0.0, 0.0], [0.0, 10.886, 0.0], [0.0, 0.0, 9.106]], "fractional_positions": {"Al": "0.0045 0.9995 0.9702; 0.1667 0.2440 0.9684; 0.0004 0.1626 0.2184; 0.1666 0.4101 0.2028; 0.9929 0.9992 0.4716; 0.1589 0.2459 0.4725; 0.9991 0.1642 0.7232; 0.1625 0.4092 0.7358; 0.0027 0.5026 0.9563; 0.1661 0.7577 0.9446; 0.0043 0.6731 0.2172; 0.1660 0.9256 0.2375; 0.9979 0.5026 0.4874; 0.1621 0.7544 0.4950; 0.0001 0.6674 0.7244; 0.1648 0.9243 0.7055; 0.3299 0.0020 0.9689; 0.4972 0.2458 0.9548; 0.3319 0.1702 0.2323; 0.4985 0.4017 0.2063; 0.5083 0.2433 0.4858; 0.3308 0.1656 0.7093; 0.3341 0.4962 0.9560; 0.4971 0.7537 0.9422; 0.4970 0.9315 0.2222; 0.5017 0.7564 0.4998; 0.5002 0.9251 0.7201; 0.8347 0.2498 0.9564; 0.6644 0.1611 0.2040; 0.6716 0.9986 0.4727; 0.8310 0.2459 0.4866; 0.6683 0.1611 0.7361; 0.8372 0.4154 0.7227; 0.6665 0.5001 0.9467; 0.8373 0.7496 0.9561; 0.8364 0.9215 0.2046; 0.6709 0.5001 0.4981; 0.8362 0.7536 0.4878; 0.6704 0.6708 0.7224; 0.8347 0.9191 0.7368", "Mg": "0.3349 0.0039 0.4720; 0.5046 0.4098 0.7326; 0.3313 0.6675 0.7232; 0.6648 0.9972 0.9697", "Zr": "0.3254 0.6676 0.2135; 0.3339 0.4891 0.4858; 0.8381 0.4139 0.2230; 0.6654 0.6735 0.2225", "N": "0.0001 0.0018 0.2197; 0.1614 0.2479 0.2172; 0.9954 0.1644 0.4739; 0.1472 0.4084 0.4690; 0.9977 0.0016 0.7219; 0.1630 0.2466 0.7232; 0.9982 0.1664 0.9675; 0.1654 0.4133 0.9687; 0.0181 0.5111 0.2171; 0.1553 0.7641 0.2203; 0.9992 0.6658 0.4790; 0.1561 0.9165 0.4729; 0.0012 0.4996 0.7261; 0.1577 0.7583 0.7191; 0.0036 0.6669 0.9621; 0.1670 0.9187 0.9700; 0.3294 0.0067 0.2202; 0.5014 0.2413 0.2182; 0.3320 0.1833 0.4716; 0.5202 0.4076 0.4668; 0.3308 0.0016 0.7210; 0.5014 0.2362 0.7220; 0.3318 0.1676 0.9699; 0.5016 0.4153 0.9702; 0.3343 0.4818 0.2181; 0.4937 0.7694 0.2207; 0.3330 0.6756 0.4689; 0.5097 0.9159 0.4745; 0.3243 0.4915 0.7188; 0.5086 0.7554 0.7208; 0.3310 0.6642 0.9693; 0.4878 0.9134 0.9671; 0.6695 0.9982 0.2214; 0.8329 0.2363 0.2198; 0.6712 0.1630 0.4723; 0.8351 0.4158 0.4752; 0.6711 0.9984 0.7200; 0.8336 0.2509 0.7232; 0.6685 0.1753 0.9673; 0.8359 0.4186 0.9702; 0.6525 0.4934 0.2197; 0.8469 0.7574 0.2202; 0.6679 0.6663 0.4753; 0.8335 0.9143 0.4709; 0.6784 0.5058 0.7248; 0.8352 0.7514 0.7236; 0.6659 0.6678 0.9687; 0.8442 0.9117 0.9700"}}, "run_times": ["one route's r²SCAN+rVV10 relaxations and elastic bands in our DFT code, with starts and steps from PET-MAD (96 atoms): 708 s on 8 vCPUs (AMD EPYC 9755).", "a search for paths with PET-MAD, and its r²SCAN+rVV10 saddles in our DFT code, 2 runs (96 atoms): 2,432 to 8,194 s each on 16 vCPUs (Intel Xeon Platinum 8259CL, Intel Xeon Platinum 8488C).", "r²SCAN+rVV10 single points in our DFT code, with a search for lower electronic states and Bader charges (96 atoms): 505 s on 8 vCPUs (Intel Xeon 6975P-C).", "the phases, bands and saddle relaxed again in r²SCAN, in our DFT code, with steps from PET-MAD (96 atoms): 390 s on 8 vCPUs (AMD EPYC 9755).", "r²SCAN single points in our DFT code, with a search for lower electronic states (96 atoms): 241 s on 8 vCPUs (AMD EPYC 9755).", "the phases, bands and saddle relaxed again in PBEsol, in our DFT code, with steps from PET-MAD (96 atoms): 323 s on 8 vCPUs (AMD EPYC 9755).", "PBEsol single points in our DFT code, with a search for lower electronic states (96 atoms): 73 s on 8 vCPUs (AMD EPYC 9755).", "the phases, bands and saddle relaxed again in LDA, in our DFT code, with steps from PET-MAD (96 atoms): 351 s on 8 vCPUs (AMD EPYC 9755).", "LDA single points in our DFT code, with a search for lower electronic states (96 atoms): 50 s on 8 vCPUs (AMD EPYC 9755).", "HSE06 single points in our DFT code, with a search for lower electronic states (96 atoms): 25 s on one H100.", "r²SCAN+rVV10 single points in our DFT code, with a search for lower electronic states and Berry phases (96 atoms): 369 s on 8 vCPUs (AMD EPYC 9755).", "r²SCAN single points in our DFT code, with a search for lower electronic states and Berry phases (96 atoms): 450 s on 8 vCPUs (AMD EPYC 9755).", "PBEsol single points in our DFT code, with a search for lower electronic states and Berry phases (96 atoms): 103 s on 8 vCPUs (Intel Xeon 6975P-C).", "LDA single points in our DFT code, with a search for lower electronic states and Berry phases (96 atoms): 109 s on 8 vCPUs (AMD EPYC 9755)."]}